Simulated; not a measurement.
{"formula": "MgMnF5", "space_group": "P-1", "property": "dielectric response", "method": {"name": "r²SCAN+U (U = 1.7 eV on Mn) finite displacements for the vibrations and the Born charges, by forces and Berry phases, and HSE06 perturbation theory for the electronic permittivity, at 0 K, in its magnetic order", "program": "dft", "known_error": "In our tests of this method on magnetic insulators in which HSE06 gave a value, most of them with a U, the electronic permittivity was typically 5% from the measured one (12 crystals, whose mean errors reached 10%), and the static one typically 7% (15, many measured at room temperature, whose mean errors reached 21%)."}, "notes": ["Perturbation theory here doesn't take r²SCAN with spin, so the electronic permittivity is HSE06's, on the same structure.", "The indices and the reflectance, at normal incidence, hold well below the gap and above the vibrations, and the polarisability is by Clausius and Mossotti's relation. A single permittivity is a mean over directions, and the single index and the reflectance follow from the mean electronic permittivity. The principal indices are listed lowest first, and the birefringence is their spread.", "Tensors have x along a and y in the plane of a and b, and a Born tensor is that of the atom at its site's listed position, with a row for each direction of the field. An element's sites are numbered in the structure's order.", "The listed frequencies are harmonic, at Γ and transverse, with each degenerate set given once. Stability away from Γ wasn't calculated.", "The remaining notes are on the crystal's structure and ground state.", "In our tests on five chlorides and bromides, the gap in r²SCAN with a U was up to 1.5 eV too narrow. We have tested no fluoride, whose gap may be several eV too narrow.", "r²SCAN+U can choose the wrong magnetic order, or give one to a crystal that really has none."], "caution": "The crystal's structure or ground state is in some doubt; see the notes after the results.", "structure": {"cell": {"a": 5.082, "b": 5.361, "c": 7.261, "alpha": 106.23, "beta": 97.05, "gamma": 109.43}, "sites": [["Mg", "2i", 0.4671, 0.2563, 0.7787], ["Mn", "1a", 0, 0, 0], ["Mn", "1g", 0, 0.5, 0.5], ["F", "2i", 0.1342, 0.8994, 0.7337], ["F", "2i", 0.1958, 0.3894, 0.6682], ["F", "2i", 0.2588, 0.8797, 0.11], ["F", "2i", 0.3012, 0.3429, 0.0405], ["F", "2i", 0.3343, 0.6798, 0.4276]], "relaxed_in": "r²SCAN+U (U = 1.7 eV on Mn)", "starting_structure": "a calculated one from the Materials Project"}, "values": {"static_permittivity": 5.71, "electronic_permittivity": 2.16, "ionic_permittivity": 3.55, "refractive_index": 1.47, "principal_refractive_indices": [1.429, 1.487, 1.491], "birefringence": 0.062, "reflectance_below_the_gap": 0.036, "electronic_polarisability_Å3_per_formula_unit": 5.79, "static_permittivity_tensor": [[5.28, -0.07, -0.84], [-0.07, 5.45, 0.54], [-0.84, 0.54, 6.4]], "electronic_permittivity_tensor": [[2.21, 0.02, 0.04], [0.02, 2.17, -0.07], [0.04, -0.07, 2.1]], "born_charges_e": [{"site": "Mg", "mean": 2.32, "tensor": [[2.45, 0.04, -0.01], [-0.01, 2.39, -0.2], [0.17, -0.17, 2.11]]}, {"site": "Mn1", "mean": 3.05, "tensor": [[3.24, 0.02, 0.08], [-0.07, 3.11, -0.12], [0.03, -0.22, 2.8]]}, {"site": "Mn2", "mean": 3.01, "tensor": [[3.04, -0.03, 0.18], [0.08, 2.95, -0.23], [0.13, -0.16, 3.05]]}, {"site": "F1", "mean": -1.12, "tensor": [[-0.88, -0.07, 0.31], [-0.07, -1.06, -0.29], [0.3, -0.27, -1.41]]}, {"site": "F2", "mean": -1.05, "tensor": [[-1.14, 0.46, -0.45], [0.43, -0.96, 0.38], [-0.49, 0.39, -1.04]]}, {"site": "F3", "mean": -1.05, "tensor": [[-1.43, 0.5, -0.39], [0.54, -0.91, 0.29], [-0.41, 0.28, -0.81]]}, {"site": "F4", "mean": -1.09, "tensor": [[-0.9, -0.43, 0.05], [-0.45, -1.49, -0.19], [0.02, -0.23, -0.89]]}, {"site": "F5", "mean": -1.04, "tensor": [[-1.24, -0.5, 0.35], [-0.44, -1.0, 0.19], [0.33, 0.19, -0.88]]}], "infrared_active_frequencies_cm-1": [100, 130, 155, 179, 206, 211, 218, 226, 256, 274, 282, 303, 329, 336, 388, 414, 421, 549, 560, 611, 661], "permittivity_that_each_adds": [0.15, 0.02, 0.01, 0.02, 0.26, 0.42, 0.21, 0.26, 0.21, 0.08, 0.27, 0.12, 0.41, 0.19, 0.08, 0.12, 0.13, 0.08, 0.16, 0.26, 0.08], "other_optical_frequencies_cm-1": [56, 89, 102, 147, 159, 221, 247, 262, 287, 293, 309, 340, 369, 411, 448, 476, 619, 643], "highest_polar_longitudinal_frequency_cm-1": 760}, "ground_state": {"method": "r²SCAN+U", "program": "dft", "energy_above_hull_meV_per_atom": 34, "magnetic_order": "ferrimagnetic"}, "notes_on_the_results": {"notes": ["Of the 3.55 that the ions add to the mean permittivity, 0.42 comes from the vibration at 211 cm⁻¹ (kinetic energy 54% Mn and 40% F) and 0.41 from that at 329 cm⁻¹ (37% F, 37% Mn and 26% Mg). The lowest vibration that adds 0.1 or more is at 100 cm⁻¹ (74% F and 25% Mn), and adds 0.15. The polar vibrations' mean frequency, weighted by what each adds and taken over inverse squares, is 242 cm⁻¹.", "The lowest optical vibration's kinetic energy is 100% F, and the highest one's 69% F and 31% Mn.", "The structure's symmetry forbids piezoelectricity.", "For comparison, the crystal was relaxed again and calculated wholly in PBEsol, with a U of 3.9 eV on Mn. Its volume there is 1.6% larger. Its gap on the k-mesh is then 1.89 eV. That gives a mean electronic permittivity of 2.36 and a static one of 6.11, with the lowest vibration at 50 cm⁻¹. That relaxation, and any run in PBEsol with phonons or Berry phases, count in this record's times, but not in its values.", "The remaining notes are on the crystal's structure and ground state.", "Learned potentials relaxed some other structures of this formula and put them higher, and DFT didn't calculate them, so one may still be lower.", "Its opposed Mn moments are equal, as in an antiferromagnet, and it counts as ferrimagnetic only because no symmetry relates their sites."]}, "run_times": {"this_property": ["r²SCAN+U finite-difference Γ-point phonons with their ground state (14 atoms, 96 k-points, spin-polarised): 17 min on 16 vCPUs (AMD EPYC).", "r²SCAN+U single point with Berry-phase polarisation, 31 runs (14 atoms, 144 k-points, spin-polarised): 37 to 95 s each on 16 vCPUs, summing to 26 min.", "r²SCAN+U single point with Berry-phase polarisation, 12 runs (14 atoms, 144 k-points, spin-polarised): 1.7 to 5.8 min each on 4 vCPUs, summing to 36 min.", "HSE06 single point (14 atoms, 36 k-points, spin-polarised): 2.1 min on 16 vCPUs (Intel Xeon).", "HSE06 DFPT permittivity and Born charges with their ground state (14 atoms, 36 k-points, spin-polarised): 4.2 min on 32 vCPUs (AMD EPYC).", "PBEsol+U single point, 4 runs (14 atoms, spin-polarised): from 6 s to 8 s (both of those: 36 k-points, light settings) on 4 vCPUs, summing to 30 s.", "PBEsol+U single point (14 atoms, 240 k-points, spin-polarised): 11 s on 16 vCPUs (AMD EPYC).", "PBEsol+U search for the lowest filling of the orbitals, 2 runs (14 atoms, 18 k-points, spin-polarised, light settings): 5 to 10 s each on 4 vCPUs (Intel Xeon).", "PBEsol+U relaxation (14 atoms, 60 k-points, spin-polarised, 5 steps): 21 s on 4 vCPUs (Intel Xeon Platinum 8488C).", "PBEsol+U single point with band energies, 2 runs (14 atoms, 240 k-points, spin-polarised): 14 s (bands at 15 k-points) and 25 s (bands at 196 k-points) on 16 vCPUs.", "PBEsol+U single point with band energies (14 atoms, 240 k-points, bands at 36 k-points, spin-polarised): 36 s on 4 vCPUs (Intel Xeon 6975P-C).", "PBEsol+U DFPT Γ-point phonons, permittivity and Born charges with their ground state (14 atoms, 96 k-points, 192-point k-mesh for the field's response in a reduced basis, 576-point k-mesh for the sum of the electric susceptibility, spin-polarised): 8.0 min on 16 vCPUs (AMD EPYC).", "Together these used 19 vCPU-hours."]}}